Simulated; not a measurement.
{"formula": "LaV6Sn6", "space_group": "P6/mmm", "property": "relaxed structure and formation energy", "method": {"name": "r²SCAN", "program": "dft", "known_error": "On magnetic metals in our tests, it missed measured formation enthalpies by 0.08 eV per atom and volumes by 2% on average. Its competing phases and elements may have used any of our builds. Put on one zero, their energies agreed within 0.13 meV per atom in nine of ten, but about one magnetic run in fifty ended in another state."}, "notes": ["A learned potential took the relaxation's first steps, and DFT finished it. No distortion of lower symmetry was looked for, except any that an order of spins or orbitals brings, so the crystal may be unstable against one.", "The values with spin–orbit coupling rest on a further run, with no atom moved and the spins started along c. All the others leave it out.", "The hull is built from a list of measured and predicted phases of these elements, in the same method. Most of those were relaxed by a learned potential and then loosely by DFT, which in a few left the potential's cell as it was.", "In our tests the cohesive energies of 22 transition metals missed by 0.4 eV per atom on average, and a compound carries its elements' errors in proportion.", "The states at the Fermi level are averaged over about 0.1 eV.", "A label such as Sn1 counts that element's sites, in the structure's order.", "Our list of phases has no other structure of this formula, so none was compared.", "r²SCAN puts grey tin, the reference for Sn, about 0.1 eV per atom too far below white tin, the metal (against the real difference in Mehl et al., arXiv:2010.07168). So a metal's formation energy can be about 0.1 eV too high for each Sn atom, as our fit to measured intermetallics also finds, with a wide scatter. That changes its energy above the hull only where elemental Sn is a competing phase.", "A non-collinear magnetic order, of which none was calculated, may be lower.", "r²SCAN's large moments on V made several metals' volumes over 5% too large in our tests."], "caution": "Some of these results are doubtful; see the notes after them.", "structure": {"cell": {"a": 5.693, "c": 9.271}, "sites": [["La", "1a", 0, 0, 0], ["V", "6i", 0.5, 0, 0.2488], ["Sn", "2c", "1/3", "2/3", 0], ["Sn", "2d", "1/3", "2/3", 0.5], ["Sn", "2e", 0, 0, 0.3414]], "relaxed_in": "r²SCAN", "before_relaxation": {"source": "a guess, made by putting other elements into another crystal's structure, and relaxing or resizing it with learned potentials", "space_group": "P6/mmm", "cell": {"a": 5.545, "c": 9.342}, "sites": [["La", "1a", 0, 0, 0], ["V", "6i", 0.5, 0, 0.2504], ["Sn", "2c", "1/3", "2/3", 0], ["Sn", "2d", "1/3", "2/3", 0.5], ["Sn", "2e", 0, 0, 0.3362]]}}, "values": {"formation_energy_eV_per_atom": -0.266, "energy_above_hull_meV_per_atom": 24, "cohesive_energy_eV_per_atom": 4.23, "band_gap_eV": 0.0, "states_at_fermi_level_per_eV_per_atom": 0.53, "unenhanced_sommerfeld_coefficient_mJ_per_K2_per_mol_of_atoms": 1.26, "density_g_per_cm3": 7.38, "volume_Å3_per_atom": 20.01, "magnetic_order": "antiferromagnetic", "kind_of_order_is_decided_in_this_method": true, "net_moment_μB_per_formula_unit": 0.0, "formation_energy_with_spin_orbit_eV_per_atom": -0.266, "band_gap_with_spin_orbit_eV": 0.0, "states_at_fermi_level_with_spin_orbit_per_eV_per_atom": 0.53, "dimensions_of_bonding": 3, "is_polar": false, "nearest_neighbours_Å": {"V–Sn": 2.83, "Sn–Sn": 2.94, "La–Sn": 3.17}, "neighbours": {"La": "8 Sn (2 at 3.17 and 6 at 3.29 Å) and 12 V at 3.66 Å", "V": "6 Sn (2 at 2.83, 2 at 2.85 and 2 at 2.97 Å), 4 V at 2.85 Å and 2 La at 3.66 Å", "Sn1": "6 V at 2.83 Å, 3 La at 3.29 Å and 3 Sn at 3.29 Å", "Sn2": "6 V at 2.85 Å and 9 Sn (3 at 3.29 and 6 at 3.60 Å)", "Sn3": "7 Sn (1 at 2.94 and 6 at 3.60 Å), 6 V at 2.97 Å and 1 La at 3.17 Å"}, "lowest_mixture_of_other_formulas": [{"formula": "V2Sn", "space_group": "I4/mmm", "share_of_atoms": 0.692, "formation_energy_eV_per_atom": -0.17, "structure_is_from": "OQMD"}, {"formula": "La2Sn5", "space_group": "Cmmm", "share_of_atoms": 0.269, "formation_energy_eV_per_atom": -0.641, "structure_is_from": "the Materials Project"}, {"formula": "Sn", "share_of_atoms": 0.038}], "energy_above_that_mixture_meV_per_atom": 24}, "notes_on_the_results": {"notes": ["The formation energy is relative to double hcp La, bcc V and grey Sn.", "The relaxed crystal is itself among the listed phases, one built by analogy with a form of YV₆Sn₆.", "Only some starts reach its moments, and DFT often gives such a metal moments that the real one lacks, so this one's may not be real.", "In its magnetic order, a distortion strains the crystal by up to 0.2% and shifts atoms by up to 0.08 Å, which is averaged out in the structure that is given."]}, "run_times": {"relaxation_and_ground_state": ["The learned potential PET-OMat, first guess at the structure, which DFT may not use (13 atoms): 9 s on 4 vCPUs (AMD EPYC).", "r²SCAN single point, 12 runs (13 atoms): from 15 s (196 k-points, light settings) to 55 s (196 k-points, spin-polarised, light settings) on 4 vCPUs (Intel Xeon), summing to 6.8 min.", "r²SCAN single point, 22 runs: from 7 s (13 atoms, 144 k-points, spin-polarised, light settings) to 2.0 min (26 atoms, 300 k-points, spin-polarised) on 16 vCPUs (Intel Xeon), summing to 13 min.", "r²SCAN relaxation, 4 runs: from 11 s (13 atoms, 196 k-points, 6 steps) to 2.2 min (26 atoms, 90 k-points, spin-polarised, 7 steps) on 16 vCPUs (Intel Xeon), summing to 4.6 min.", "r²SCAN single point (13 atoms, 48 k-points, spin-polarised): 3.5 min on 4 vCPUs (Intel Xeon).", "r²SCAN single point with band energies (26 atoms, 300 k-points, bands at 111 k-points, spin-polarised): 4.4 min on 16 vCPUs (Intel Xeon).", "r²SCAN single point with density of states (26 atoms, 54 k-points, 432-point k-mesh for the density of states, spin-polarised): 97 s on 16 vCPUs (Intel Xeon).", "r²SCAN+SOC single point with density of states (26 atoms, 54 k-points, 432-point k-mesh for the density of states): 4.1 min on 16 vCPUs (Intel Xeon).", "Together these used 8.2 vCPU-hours."]}}